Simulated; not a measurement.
{"formula": "AgAlSe2", "space_group": "P-4m2", "property": "band gap under pressure", "method": {"name": "r²SCAN+rVV10, from cells of slightly less and more volume with the shape and atoms relaxed, at 0 K", "program": "dft", "known_error": "In our tests of r²SCAN on nine mostly stiff crystals without moments, the gap's dE/d ln V was on average 1.0 eV from the measured one and its dE/dP 7 meV per GPa, though a soft crystal's error per GPa can be many times that."}, "notes": ["The remaining notes are on the crystal's structure and ground state.", "r²SCAN+rVV10 puts Cu's and Ag's filled d levels too high, so such a compound's gap is typically 0.6 to 1.1 eV too narrow, and can close."], "structure": {"cell": {"a": 3.921, "c": 6.309}, "sites": [["Ag", "1a", 0, 0, 0], ["Al", "1c", 0.5, 0.5, 0.5], ["Se", "2g", 0, 0.5, 0.2788]], "relaxed_in": "r²SCAN+rVV10", "starting_structure": "a calculated one from the Alexandria database"}, "values": {"gap_slope_with_pressure_meV_per_GPa": 54.5, "gap_slope_with_log_volume_eV": -3.42, "least_direct_gap_slope_with_log_volume_eV": -3.42, "hydrostatic_bulk_modulus_GPa": 62.7}, "ground_state": {"method": "r²SCAN+rVV10", "program": "dft", "energy_above_hull_meV_per_atom": 36, "band_gap_eV": 1.31, "magnetic_order": "none"}, "notes_on_the_results": {"notes": ["With 2% less and more volume (steps of 0.02 in ln V), and the shape and atoms relaxed, the pressure changes by +1.31 and −1.19 GPa, which is a bulk modulus of 62.7 GPa. Each 1% of volume changes a by 0.37% and c by 0.25%.", "The r²SCAN+rVV10 gap changes by +69 meV when squeezed and by −67 meV when stretched, so dE/d ln V is −3.42 eV and dE/dP is 54.5 meV per GPa.", "The gap stays direct, so the least direct gap has nearly the same slope.", "The remaining notes are on the crystal's structure and ground state.", "The crystal lies 36 meV per atom above another structure of this formula, a measured one (COD 1509160) in space group I-42d."]}, "run_times": {"this_property": ["r²SCAN+rVV10 relaxation in a fixed cell, 5 runs (4 atoms, 384 k-points): from 10 s (1 step) to 18 s (3 steps) on 4 vCPUs (AMD EPYC), summing to 71 s.", "r²SCAN+rVV10 single point with band energies, 3 runs (4 atoms, 96 k-points, bands at 43 k-points): 7 to 8 s each on 4 vCPUs (AMD EPYC), summing to 23 s.", "Together these used 6.3 vCPU-minutes."]}}